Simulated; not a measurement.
{"formula": "Zr12In3Al", "space_group": "P4/mmm", "property": "Bader charges", "method": {"name": "r²SCAN, with Bader's analysis of the density", "program": "our DFT code", "known_error": "In our tests on over 100 crystals, our DFT code's and VASP's mean charges of an element differed by 0.01 e in the median, and by about 0.3 e at most, in perchlorates, where our DFT code's match a calculation with all the electrons."}, "notes": ["Sites are numbered by element in the order of the structure's list, and are given only where an element's atoms differ by 0.05 e or more.", "A Bader charge is not an oxidation state: in a salt it's usually smaller, and in an alloy it also counts how the atoms share the space.", "Our own script averages the atoms' charges, and gives any maximum of the density on a bond between two like atoms of a non-metal or metalloid to those atoms.", "Electrons between the atoms, as in an electride, count as an atom's unless the density has a maximum there."], "values": {"mean_charges_e": {"Zr": 0.48, "In": -1.48, "Al": -1.27}, "charges_of_unlike_sites_e": {"Zr1": 0.5, "Zr2": 0.38, "Zr3": 0.52, "Zr4": 0.49, "Zr5": 0.46}, "mean_basin_volumes_Å3": {"Zr": 20.1, "In": 28.5, "Al": 24.6}}, "structure": {"cell": {"a": 4.445, "c": 17.762}, "sites": [["Zr", "1a", 0, 0, 0], ["Zr", "1b", 0, 0, 0.5], ["Zr", "2g", 0, 0, 0.2524], ["Zr", "4i", 0, 0.5, 0.1262], ["Zr", "4i", 0, 0.5, 0.3796], ["In", "1c", 0.5, 0.5, 0], ["In", "2h", 0.5, 0.5, 0.2524], ["Al", "1d", 0.5, 0.5, 0.5]], "relaxed_in": "r²SCAN", "starting_structure": "a calculated one from the Alexandria database"}, "ground_state": {"method": "r²SCAN", "program": "our DFT code", "energy_above_hull_meV_per_atom": 1, "magnetic_order": "none"}, "run_times": {"this_property": ["Our DFT code, r²SCAN single point with Bader charges (16 atoms, 676 k-points): 30 s on 16 vCPUs (AMD EPYC)."]}}